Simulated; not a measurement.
{"formula": "Cs2NaLaF6", "space_group": "Fm-3m", "property": "effective masses", "method": {"name": "r²SCAN without spin–orbit coupling or phonons, as the bare bands' conductivity masses, averaged over each edge's carriers at 300 K", "program": "The DFT code and BoltzTraP2 26.3.1"}, "notes": ["The distance to the next band is the least at one k-point, among the states within 0.1 eV of the edge.", "A density-of-states mass gives the effective density of states at 300 K, and can lie under the conductivity mass where a band isn't parabolic.", "Values are capped at 50 mₑ. A heavier mass is only rough, and the interpolation's noise can make it far too light.", "Coordinates of k are in the reciprocal axes of the conventional cell.", "The remaining notes are on the crystal's structure and ground state.", "The gap of a halide in r²SCAN is typically 25 to 35% too narrow, by our tests."], "caution": "Some of these results are doubtful; see the notes after them.", "values": {"electron_mass_mₑ": "over 50", "electron_density_of_states_mass_mₑ": 19, "effective_density_of_conduction_states_at_300_K_per_cm3": 2.1e+21, "conduction_bottom_at": "Γ", "distance_to_the_next_conduction_band_eV": 0.0, "hole_mass_mₑ": 21, "hole_density_of_states_mass_mₑ": 42, "effective_density_of_valence_states_at_300_K_per_cm3": 6.8e+21, "valence_top_at": "near k = (0.64, 0.64, 0)", "distance_to_the_next_valence_band_eV": 0.0}, "structure": {"cell": {"a": 9.247}, "sites": [["Cs", "8c", 0.25, 0.25, 0.25], ["Na", "4a", 0, 0, 0], ["La", "4b", 0.5, 0.5, 0.5], ["F", "24e", 0.2492, 0, 0]], "relaxed_in": "r²SCAN", "starting_structure": "a calculated one from the Alexandria database"}, "ground_state": {"method": "r²SCAN", "program": "dft", "energy_above_hull_meV_per_atom": 21, "magnetic_order": "none"}, "notes_on_the_results": {"notes": ["Electrons, whose edge lies at Γ: 100 mₑ in all directions. Their density-of-states mass, with all bands and valleys, is 19.1 mₑ. At the edge's own wavevector, the next band lies 0.05 eV higher. Among the states within 0.1 eV of the edge, that vertical distance falls to zero."], "on_the_method": {"known_error": "We have no test on bands as narrow as its electrons' and holes', whose masses depend strongly on the functional, and whose real carriers often hop as small polarons."}}, "run_times": {"this_property": ["r²SCAN single point with band energies, 5 runs (10 atoms, 4×4×4 k-mesh): from 5 s (bands at 23 k-points) to 22 s (bands at 109 k-points) on 4 vCPUs (AMD EPYC), summing to 46 s.", "r²SCAN single point with band energies, 2 runs (10 atoms, 4×4×4 k-mesh, bands at 320 k-points): 13 to 21 s each on 16 vCPUs (Intel Xeon).", "BoltzTraP2, band interpolation and Boltzmann transport (10 atoms, 17 bands, 155 irreducible k-points): 18 s on 4 vCPUs (AMD EPYC).", "Together these used 13 vCPU-minutes."]}}